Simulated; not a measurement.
{"formula": "Cu2ZnSnS4", "space_group": "I-4", "property": "relaxed structure and ground state", "method": {"name": "vdW-DF3-opt2", "program": "VASP 6.6.1", "in_general": "The crystal is relaxed with density functional theory in VASP, a plane-wave PAW code, using vdW-DF3-opt2, a nonlocal van der Waals functional, with spin. DFT starts from a learned potential's guess (PET-MAD or PET-OMat) where that lies near the starting structure, and from the starting structure too where the guess goes far. A few collinear magnetic orders are tried wherever a moment survives, and the relaxation keeps the starting symmetry unless such an order lowers it. All this is at 0 K, for perfectly ordered crystals, without zero-point energy, spin–orbit coupling or a Hubbard U. VASP gives the energies, forces and stresses, and our own optimiser moves the atoms and the cell, with the stress corrected for the finite cutoff."}, "values": {"volume_Å3_per_atom": 19.98, "density_g_per_cm3": 4.57, "formation_energy_eV_per_atom": -0.504, "band_gap_eV": 0.06, "least_direct_gap_eV": 0.06, "magnetic_order": "none"}, "structure": {"cell": {"a": 5.428, "c": 10.851}, "sites": [["Cu", "2a", 0, 0, 0], ["Cu", "2c", 0, 0.5, 0.25], ["Zn", "2b", 0, 0, 0.5], ["Sn", "2d", 0, 0.5, 0.75], ["S", "8g", 0.2408, 0.2665, 0.3798]], "relaxed_in": "vdW-DF3-opt2", "starting_structure": "a measured one from the Crystallography Open Database", "before_relaxation": {"space_group": "I-4", "cell": {"a": 5.434, "c": 10.85}, "sites": [["Cu", "2a", 0, 0, 0], ["Cu", "2c", 0, 0.5, 0.25], ["Zn", "2b", 0, 0, 0.5], ["Sn", "2d", 0, 0.5, 0.75], ["S", "8g", 0.2434, 0.2562, 0.3782]]}}, "measured": ["Measured at 293 K: a = 5.434 Å and c = 10.850 Å (Choubrac et al., Inorganic Chemistry, 2012; COD 4328658). The relaxed volume is 0.2% smaller. In the measured cell, the relaxed fractional coordinates put every atom within 0.06 Å of its measured place."], "notes_on_the_results": {"notes": ["Relaxed Cu₂ZnSnS₄: space group I-4, 8 atoms in the primitive cell, 19.98 Å³ per atom, 4.57 g/cm³", "Neighbours: Cu1 has 4 S at 2.30 Å [CuS₄ tetrahedron]. Cu2 has 4 S at 2.30 Å [CuS₄ tetrahedron, angles 105 to 112°]. Zn has 4 S at 2.35 Å [ZnS₄ tetrahedron]. Sn has 4 S at 2.46 Å [SnS₄ tetrahedron]. S has 2 Cu at 2.30 Å, 1 Zn at 2.35 Å and 1 Sn at 2.46 Å. The shortest Cu–Cu distance is 3.84 Å, Cu–Zn 3.84 Å, Cu–Sn 3.84 Å and Zn–Sn 3.84 Å.", "Formation energy: −0.504 eV per atom, from fcc Cu (space group Fm-3m), hcp Zn (space group P6_3/mmc), white Sn (space group I4_1/amd; vdW-DF3-opt2 puts this form 13 meV per atom lower than grey Sn) and orthorhombic S₈ (space group Fddd).", "Magnetism: no moments. No lower state came from starting with parallel spins.", "Band gap (vdW-DF3-opt2): 0.06 eV, direct, at Γ."]}, "run_times": {"this_calculation": ["VASP, vdW-DF3-opt2 single point, 4 runs (8 atoms): from 32 s (128 k-points, light settings) to 83 s (288 k-points) on 16 vCPUs (AMD EPYC), summing to 3.7 min.", "The learned potential PET-OMat, finite-difference Hessian to precondition DFT's relaxation (8 atoms): 12 s on 4 vCPUs (Intel Xeon).", "VASP, vdW-DF3-opt2 relaxation (8 atoms, 128 k-points, 3 steps): 20 min on 16 vCPUs (AMD EPYC).", "VASP, vdW-DF3-opt2 single point with band energies (8 atoms, 288 k-points, bands at 132 k-points): 2.3 min on 16 vCPUs (AMD EPYC).", "Together these used 6.9 vCPU-hours."]}}